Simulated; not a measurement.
{"formula": "Cu3Ag", "space_group": "Imma", "property": "orbital make-up of the electronic states", "method": {"name": "r²SCAN, with Löwdin's projections of the states", "program": "our DFT code", "known_error": "In our tests on 61 crystals, our DFT code and VASP agreed within 0.05 eV on a centre and 1 point on a share nine times in ten, but another choice of orbitals often changes a share by 10 to 60% of itself, and typically moves a centre by 0.1 eV, or by 0.3 for an early metal's d and 0.7 for a metal's p."}, "notes": ["Our DFT code projects the states on free atoms' orbitals, made orthogonal by Löwdin's method, and our own script averages over energy, so counts and shares are approximate.", "A shell's centre is the mean energy of the middle 80% of its filled states, over all its element's atoms, and its marks are the means around their 10% and 90% points. Its count includes its share of the bonds, so a formally empty shell has one too.", "Energies are from the Fermi level, and states are counted down to −12 eV. A shell may have gaps between its marks, so its centre is a mean and needn't be a level. Weight in a distant band can pull a mark far out, and the centre too.", "Densities of states are of both spins, and are converged to about 5%, except beside narrow peaks and in dips. Those at the Fermi level are averaged over about 0.1 eV, so beside a steep edge they take in its tail."], "caution": "Some of these results are doubtful; see the notes after them.", "structure": {"cell": {"a": 3.701, "b": 3.755, "c": 14.896}, "sites": [["Cu", "4e", 0, 0.25, 0.071], ["Cu", "4e", 0, 0.25, 0.3065], ["Cu", "4e", 0, 0.25, 0.8059], ["Ag", "4e", 0, 0.25, 0.5676]], "relaxed_in": "r²SCAN", "starting_structure": "a calculated one from the Open Quantum Materials Database"}, "values": {"filled_shells": {"Cu 3d": {"electrons_per_atom": 9.8, "centre_eV": -2.81, "lower_mark_eV": -4.4, "upper_mark_eV": -1.8}, "Ag 4d": {"electrons_per_atom": 9.8, "centre_eV": -5.3, "lower_mark_eV": -6.4, "upper_mark_eV": -3.0}}, "states_at_the_fermi_level_per_eV_per_atom": 0.28, "mean_states_per_eV_per_atom_in_ranges_from_the_fermi_level": {"−1.5 to 0 eV": 0.31, "−0.3 to 0 eV": 0.28, "0 to 0.3 eV": 0.28, "0 to 1.5 eV": 0.26}, "shares_at_the_fermi_level_percent": {"Cu 3d": 25, "Ag 4d": 4, "the rest": 71}, "states_at_the_fermi_level_per_eV_per_atom_of_its_element": {"Cu 3d": 0.091, "Ag 4d": 0.049}}, "ground_state": {"method": "r²SCAN", "program": "our DFT code", "energy_above_hull_meV_per_atom": 87, "magnetic_order": "none"}, "notes_on_the_results": {"notes": ["Within 1.5 eV of the Fermi level the density of states, per eV and atom and averaged over about 0.1 eV, is highest (0.43) at the lower end of that range. Within 1.5 eV of the Fermi level it is lowest (0.23) at +1.00 eV.", "The rest of the states lies in shells that aren't named, such as most elements' outer s, or in no orbital, as between the atoms. At the Fermi level it is so large that the named shells are a poor description. Most metals' empty p shells aren't projected on, so their neighbours' counts and shares take in part of that weight.", "The remaining notes are on the crystal's structure and ground state.", "Another structure of this formula, one from OQMD in space group P4/nmm, lies 30 meV per atom below the crystal."]}, "run_times": {"this_property": ["Our DFT code, r²SCAN single point with density of states (8 atoms, 10×10×10 k-mesh, 18×18×18 k-mesh for the density of states): 41 s on 16 vCPUs (AMD EPYC)."]}}